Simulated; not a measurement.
{"formula": "CsDyCdSe3", "space_group": "Cmcm", "property": "relaxed structure and ground state", "method": {"name": "HSEsol", "program": "our DFT code", "in_general": "The crystal is relaxed with density functional theory in our DFT code, a plane-wave PAW code, using HSEsol, a hybrid of PBEsol with a quarter of exact exchange at short range, with spin. DFT starts from a learned potential's guess (PET-MAD or PET-OMat) where that lies near the starting structure, and from the starting structure too where the guess goes far. A few collinear magnetic orders are tried wherever a moment survives, and the relaxation keeps the starting symmetry unless such an order lowers it. All this is at 0 K, for perfectly ordered crystals, without zero-point energy, spin–orbit coupling, a Hubbard U or long-range dispersion forces. Here r²SCAN relaxes each crystal first and searches its magnetic orders. HSEsol then relaxes it again on a coarser k-mesh, and its energy is corrected to the usual mesh by the change that r²SCAN shows between the two. In HSE06, where we tested it, that leaves an error of about 2 meV per atom in an insulator, and up to 20 in a metal. Where both functionals give a crystal no moments and a gap of over 0.15 eV, and r²SCAN shows that the coarser mesh displaces its structure, that is corrected in the same way.", "caveats": ["Holding 4f in the core can leave false steps in formation energy against La and Lu, which keep it in the valence. We haven't measured them in HSEsol. A frozen 4f shell overstates the lanthanides' contraction. In our r²SCAN tests against measured cells, insulators' volumes were typically 2% too large with Pr or Nd and 1 to 2% too small with Dy to Tm, against 0.5% too large with Y, La or Lu.", "HSEsol keeps HSE06's screening length, which HSE06's authors chose partly by its agreement with 13 solids' measured band gaps, and this crystal may have been among them.", "Our PAW files hold the 4f electrons of Dy in the core, as those of a trivalent ion, so its 4f moments and levels are left out unless a method treats that shell by name."]}, "notes": ["Dy is calculated as trivalent, with its 4f electrons held in the core, so their moment and levels are left out. Its PAW file is pslibrary's, regenerated by Quantum ESPRESSO 7.5's atomic code with an added f projector that was set by agreement with VASP.", "Holding 4f in the core can leave false steps in formation energy against La and Lu, which keep it in the valence. We haven't measured them in HSEsol. A frozen 4f shell overstates the lanthanides' contraction. In our r²SCAN tests against measured cells, insulators' volumes were typically 2% too large with Pr or Nd and 1 to 2% too small with Dy to Tm, against 0.5% too large with Y, La or Lu."], "structure": {"cell": {"a": 4.221, "b": 15.893, "c": 10.99}, "sites": [["Cs", "4c", 0, 0.2564, 0.25], ["Dy", "4a", 0, 0, 0], ["Cd", "4c", 0, 0.54, 0.25], ["Se", "4c", 0, 0.9395, 0.25], ["Se", "8f", 0, 0.3814, 0.5454]], "relaxed_in": "HSEsol", "starting_structure": "a measured one from the Crystallography Open Database", "before_relaxation": {"space_group": "Cmcm", "cell": {"a": 4.242, "b": 15.827, "c": 11.083}, "sites": [["Cs", "4c", 0, 0.2574, 0.25], ["Dy", "4a", 0, 0, 0], ["Cd", "4c", 0, 0.5417, 0.25], ["Se", "4c", 0, 0.9402, 0.25], ["Se", "8f", 0, 0.3798, 0.5453]]}}, "values": {"volume_Å3_per_atom": 30.72, "density_g_per_cm3": 5.81, "formation_energy_eV_per_atom": -1.56, "band_gap_eV": 3.04, "least_direct_gap_eV": 3.04, "magnetic_order_without_4f_moments": "none"}, "measured": ["Measured at 153 K: a = 4.242 Å, b = 15.827 Å and c = 11.083 Å (Mitchell et al., Inorganic Chemistry, 2003; COD 4313794). The relaxed volume is 0.9% smaller. In the measured cell, the relaxed fractional coordinates put every atom within 0.03 Å of its measured place."], "notes_on_the_results": {"notes": ["Relaxed CsDyCdSe₃: space group Cmcm, 12 atoms in the primitive cell, 30.72 Å³ per atom, 5.81 g/cm³", "Neighbours: Cs has 8 Se (2 at 3.60, 4 at 3.78 and 2 at 3.81 Å). Dy has 6 Se (4 at 2.87 and 2 at 2.91 Å) [DySe₆ octahedron, angles 85 to 95°]. Cd has 4 Se (2 at 2.57 and 2 at 2.65 Å) [CdSe₄ tetrahedron, angles 106 to 122°]. Se1 has 2 Cd at 2.65 Å, 2 Dy at 2.91 Å and 2 Cs at 3.60 Å. Se2 has 1 Cd at 2.57 Å, 2 Dy at 2.87 Å and 3 Cs (2 at 3.78 and 1 at 3.81 Å). The shortest Dy–Cd distance is 3.52 Å.", "Formation energy: −1.560 eV per atom, from bcc Cs (space group Im-3m), hcp Dy (space group P6_3/mmc, with weak antiferromagnetic 5d moments in HSEsol), hcp Cd (space group P6_3/mmc) and trigonal Se (space group P3_121).", "Magnetism: no moments. Dy's 4f moment is left out, since its 4f electrons are held in the core.", "r²SCAN had relaxed the crystal to 31.97 Å³ per atom.", "Band gap (HSEsol): 3.04 eV, direct, at Γ. On this structure r²SCAN's gap is 2.68 eV, from Γ to the zone-boundary point k = (0, 1, 0), and its least direct gap is 2.75 eV. Here k is in the reciprocal axes of the conventional cell."]}, "run_times": {"this_calculation": ["Our DFT code, r²SCAN single point, 4 runs (12 atoms): from 9 s (20 k-points) to 32 s (24 k-points, spin-polarised) on 4 vCPUs (AMD EPYC), summing to 74 s.", "Our DFT code, r²SCAN relaxation (12 atoms, 24 k-points, 5 steps): 25 s on 4 vCPUs (AMD EPYC).", "Our DFT code, HSEsol relaxation (12 atoms, 20 k-points, 6 steps): 13 min on 16 vCPUs (AMD EPYC).", "Our DFT code, r²SCAN single point with band energies (12 atoms, 48 k-points, bands at 49 k-points): 19 s on 16 vCPUs (Intel Xeon).", "Our DFT code, r²SCAN single point with band energies (12 atoms, 48 k-points, bands at 8 k-points): 10 s on 4 vCPUs (AMD EPYC).", "Our DFT code, HSEsol single point with band energies (12 atoms, 48 k-points, bands at 1 k-point): 2.4 min on 16 vCPUs (AMD EPYC).", "Together these used 4.2 vCPU-hours."]}}